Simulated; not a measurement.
{"material": "amorphous SiO₂/largely crystalline HfO₂ with an oxide layer of 50% Ge and 50% Zr", "family": "dipole layers between amorphous silica and largely crystalline hafnia", "design": {"dopant": "Ge", "codopant": "Zr", "share": 50}, "added_cations_1e14_per_cm2": {"Ge": 3.63, "Zr": 3.63}, "method": "Learned potentials made this structure. NEP89 quenched the two films, and PET-MAD relaxed them, and then, with every mass set to 25 u, melted the middle of the stack at 5000 K, held it at 3200 K for 4.5 ps, cooled it to 1400 K in 9 ps and then to 100 K, and relaxed it. r²SCAN at 500 eV (PAW, Γ point, dipole correction) then relaxed it for up to 12 steps, towards 0.12 eV/Å. Atoms tagged 0 stayed where the potentials put them, and those tagged 2 moved as one body. The undoped stacks' and crystalline oxides' values were calculated beforehand in the DFT code, with the same PAW files. A threshold shift is the vacuum step of a blank, which is the same stack with a layer of HfO₂, less this stack's.", "check_against_measurements": "This method missed its check: for six elements, differences between mean shifts were 0.32 V off, where 0.25 was allowed and predicting no change gives 0.44. That supports a large change's direction, and not its size. The other quantities are unchecked. No measured shift was compared for Ge. No measured shift was compared for Zr.", "limits": "There is no silicon channel, gate metal or fixed charge, and the layer was put at the interface by hand. The potentials have no explicit long-range electrostatics. PET-MAD's energies favour large dipoles more than r²SCAN's do, so it probably exaggerates differences between layers. The slab's free faces can set its gap. The melt's height is fixed by an assumed volume for each oxide, which the added thickness mostly repeats.", "note": "This is one small glass. Its step scatters from glass to glass by 0.6 to 1.2 V, depending on the layer, so only the mean of many is a prediction. A state's shares are as the DFT code divides it among the atoms, and another division would give other shares.", "zero_of_the_shifts": "The blank only adds HfO₂ to HfO₂, which should shift nothing, yet its vacuum step lies 0.26 ± 0.05 V from that of the stack with no layer, for an unknown cause. So the zero of these shifts is unsure by about that much, and those from the blank were mostly more negative than the measured ones. This layer's mean shift is negative from the blank and positive from the stack with no layer, so the calculation doesn't show which way it moves a threshold.", "threshold_shift_of_all_cells_V": {"mean": -0.046, "standard_error": 0.062, "cells": 127, "mean_from_the_stack_with_no_layer": 0.218}, "r2SCAN": {"vacuum_step_hafnia_less_silica_eV": -1.894, "slab_gap_eV": 3.727, "highest_filled_state_shares": {"Si": 0.0, "O": 0.95, "Hf": 0.02, "Zr": 0.02, "Ge": 0.0}, "lowest_empty_state_shares": {"Si": 0.0, "O": 0.46, "Hf": 0.35, "Zr": 0.01, "Ge": 0.17}, "threshold_shift_V": 0.502, "largest_force_left_eV_per_angstrom": 0.061, "dopants": {"Ge": {"effective_coordination_number": 4.01, "oxygen_bond_angstrom": 1.779, "share_of_its_oxygens_on_Si": 0.14, "share_of_its_oxygens_on_Hf": 0.5}, "Zr": {"effective_coordination_number": 5.17, "oxygen_bond_angstrom": 2.08, "share_of_its_oxygens_on_Si": 0.16, "share_of_its_oxygens_on_Hf": 0.68}}, "Si_O_Si_bridges": 45, "oxygens_on_one_Si": 6, "O_O_bonds": 0}, "structure_from_the_learned_potentials": {"cell_angstrom": [10.5, 10.5, 29.0], "elements": "Si O O O O O O O O O Si Si O Si O O O O O Si O O Si Si Si O O Si O O O O O Si Si Si Si O O O Si O Si O O Si O Si O O O O O O O Si Si O O Si O Si Si O O Si O O O O O Si Hf Hf O Hf Hf O O O Hf O Hf O O O O O O O O O O O Hf Hf O O O O O O O O O O O Hf O O O Hf O Hf Hf O Hf O O Hf O Hf Hf O O Hf O O Hf O O Hf Hf O Hf O O O Hf O Hf O O Hf O O O Zr O O Zr O O Ge O O Ge Zr O O Ge O Zr O O O Ge O", "tags": "010010000000111110100001100110100011110101010110101010110010011000011110111212122212222222211122112221121221121212111212122211122111212111121221111111111111111111111111", "positions_angstrom": [[1.001, 0.464, 6.195], [0.673, 9.108, 10.043], [0.733, 9.462, 5.568], [10.414, 1.648, 5.853], [5.152, 5.21, 14.324], [9.079, 9.995, 8.532], [3.467, 5.588, 7.407], [7.79, 6.24, 5.207], [2.524, 7.428, 5.582], [0.857, 7.606, 7.52], [3.625, 1.691, 6.658], [9.263, 5.832, 5.789], [9.918, 2.281, 12.344], [4.026, 9.418, 11.492], [5.794, 10.296, 14.125], [7.113, 4.209, 12.18], [7.327, 6.715, 11.556], [1.061, 4.887, 7.756], [0.372, 9.868, 12.729], [0.24, 6.236, 8.149], [2.949, 3.075, 7.145], [9.174, 3.035, 7.886], [0.988, 7.881, 5.917], [7.887, 5.222, 11.232], [2.041, 3.812, 10.871], [4.939, 6.402, 5.258], [7.831, 2.153, 5.829], [9.92, 2.298, 10.744], [0.181, 6.34, 9.729], [4.55, 7.909, 7.339], [4.933, 1.744, 10.309], [6.599, 3.22, 7.886], [0.977, 0.293, 7.8], [2.572, 4.368, 8.019], [10.047, 2.523, 13.921], [0.085, 10.29, 9.084], [0.286, 5.999, 11.306], [7.375, 9.047, 10.39], [10.41, 6.859, 5.197], [5.257, 8.429, 11.938], [3.802, 6.824, 6.374], [8.407, 2.48, 10.157], [9.294, 2.764, 6.263], [7.758, 4.827, 9.639], [5.089, 1.95, 5.991], [6.391, 7.849, 10.919], [2.925, 4.182, 9.566], [7.906, 3.385, 8.863], [0.599, 3.321, 10.292], [3.947, 0.714, 7.892], [2.608, 8.688, 11.729], [9.305, 6.053, 7.414], [10.487, 0.922, 10.196], [6.349, 5.993, 7.368], [1.63, 5.161, 11.68], [4.288, 1.87, 11.841], [7.565, 9.588, 8.862], [6.233, 4.165, 5.432], [0.349, 7.411, 12.067], [6.339, 5.727, 5.762], [6.504, 0.295, 8.637], [4.953, 0.547, 9.17], [0.993, 8.824, 11.625], [2.498, 0.951, 5.747], [7.126, 8.416, 7.843], [6.422, 2.822, 6.299], [9.533, 4.225, 5.537], [9.447, 5.202, 11.7], [5.643, 7.17, 9.647], [5.201, 2.426, 13.063], [4.358, 9.734, 9.925], [5.906, 7.376, 8.074], [8.511, 3.267, 16.397], [8.736, 2.654, 19.757], [0.054, 4.119, 20.141], [8.749, 7.008, 23.374], [5.192, 7.976, 19.69], [1.745, 8.262, 21.79], [3.488, 4.123, 20.218], [1.748, 0.287, 21.985], [3.498, 9.674, 22.274], [5.248, 8.262, 21.792], [1.974, 3.148, 16.262], [0.001, 5.858, 23.798], [3.498, 3.051, 23.745], [8.748, 5.535, 21.988], [10.498, 8.298, 23.747], [5.246, 3.011, 21.789], [6.994, 3.05, 23.744], [6.997, 8.3, 23.75], [3.499, 0.611, 23.798], [2.919, 7.617, 15.462], [1.64, 6.393, 18.208], [8.866, 1.496, 17.904], [3.498, 4.423, 22.274], [10.498, 9.672, 22.276], [3.499, 6.86, 19.858], [8.581, 4.013, 18.363], [10.498, 3.049, 23.743], [6.997, 0.61, 23.803], [1.748, 3.012, 21.789], [5.151, 1.33, 17.999], [6.716, 2.4, 15.529], [3.499, 5.86, 23.801], [6.901, 6.887, 19.723], [8.747, 8.262, 21.792], [5.25, 0.286, 21.984], [0.03, 0.22, 18.33], [8.841, 3.523, 14.4], [5.247, 5.537, 21.985], [3.372, 9.441, 20.087], [6.997, 9.673, 22.278], [3.195, 1.698, 19.739], [1.749, 7.007, 23.372], [5.195, 2.733, 19.677], [0.619, 9.481, 15.585], [6.984, 0.021, 18.411], [8.747, 0.286, 21.989], [5.211, 9.372, 18.322], [5.248, 1.758, 23.372], [7.028, 9.366, 20.143], [8.748, 1.758, 23.374], [5.247, 7.008, 23.374], [6.996, 5.861, 23.798], [6.856, 10.316, 16.413], [3.466, 0.156, 18.373], [8.801, 9.432, 18.222], [10.498, 0.61, 23.799], [1.749, 1.759, 23.372], [10.465, 6.897, 20.01], [0.147, 9.481, 20.021], [1.694, 7.91, 19.681], [6.996, 4.424, 22.274], [1.784, 9.147, 17.932], [10.499, 4.423, 22.273], [6.109, 7.738, 15.34], [8.54, 9.007, 14.36], [8.823, 6.501, 18.139], [8.751, 7.956, 19.627], [1.751, 5.537, 21.982], [10.449, 5.289, 18.416], [3.494, 8.301, 23.744], [8.747, 3.012, 21.79], [3.414, 5.27, 18.46], [3.879, 0.345, 12.239], [5.059, 6.542, 17.775], [1.874, 3.732, 18.378], [6.419, 3.794, 13.958], [6.948, 4.099, 20.163], [6.999, 1.577, 19.784], [5.174, 1.092, 15.55], [3.565, 10.175, 16.308], [3.155, 4.896, 16.45], [2.234, 9.039, 16.126], [0.223, 1.676, 19.785], [2.924, 2.775, 11.728], [10.02, 9.936, 14.261], [6.925, 5.352, 18.324], [10.439, 4.074, 16.714], [1.603, 1.224, 17.484], [1.723, 2.802, 19.906], [0.99, 2.916, 14.509], [4.589, 6.486, 15.691], [7.273, 4.807, 16.36], [3.601, 2.27, 15.606], [5.204, 4.092, 18.284], [6.888, 9.241, 14.985], [9.616, 1.094, 14.666]]}, "structure_after_r2SCAN": {"cell_angstrom": [10.5, 10.5, 29.0], "elements": "Si O O O O O O O O O Si Si O Si O O O O O Si O O Si Si Si O O Si O O O O O Si Si Si Si O O O Si O Si O O Si O Si O O O O O O O Si Si O O Si O Si Si O O Si O O O O O Si Hf Hf O Hf Hf O O O Hf O Hf O O O O O O O O O O O Hf Hf O O O O O O O O O O O Hf O O O Hf O Hf Hf O Hf O O Hf O Hf Hf O O Hf O O Hf O O Hf Hf O Hf O O O Hf O Hf O O Hf O O O Zr O O Zr O O Ge O O Ge Zr O O Ge O Zr O O O Ge O", "tags": "010010000000111110100001100110100011110101010110101010110010011000011110111212122212222222211122112221121221121212111212122211122111212111121221111111111111111111111111", "positions_angstrom": [[1.001, 0.464, 6.195], [0.637, 9.059, 10.014], [0.733, 9.462, 5.568], [10.414, 1.648, 5.853], [4.939, 5.017, 14.09], [9.079, 9.995, 8.532], [3.467, 5.588, 7.407], [7.79, 6.24, 5.207], [2.524, 7.428, 5.582], [0.857, 7.606, 7.52], [3.625, 1.691, 6.658], [9.263, 5.832, 5.789], [9.745, 2.042, 12.235], [3.979, 9.358, 11.447], [5.722, 10.077, 13.776], [7.024, 4.177, 12.126], [7.315, 6.7, 11.564], [1.061, 4.887, 7.756], [0.339, 9.845, 12.678], [0.24, 6.236, 8.149], [2.949, 3.075, 7.145], [9.174, 3.035, 7.886], [0.988, 7.881, 5.917], [7.858, 5.201, 11.238], [2.014, 3.803, 10.884], [4.939, 6.402, 5.258], [7.831, 2.153, 5.829], [9.888, 2.237, 10.664], [0.153, 6.314, 9.735], [4.55, 7.909, 7.339], [4.914, 1.704, 10.315], [6.599, 3.22, 7.886], [0.977, 0.293, 7.8], [2.572, 4.368, 8.019], [9.957, 2.401, 13.754], [0.093, 10.254, 9.055], [0.248, 5.965, 11.312], [7.351, 9.032, 10.386], [10.41, 6.859, 5.197], [5.187, 8.342, 11.882], [3.802, 6.824, 6.374], [8.371, 2.413, 10.102], [9.294, 2.764, 6.263], [7.782, 4.816, 9.644], [5.089, 1.95, 5.991], [6.375, 7.819, 10.902], [2.89, 4.169, 9.573], [7.906, 3.385, 8.863], [0.547, 3.327, 10.353], [3.947, 0.714, 7.892], [2.565, 8.616, 11.684], [9.305, 6.053, 7.414], [10.564, 0.92, 10.119], [6.349, 5.993, 7.368], [1.607, 5.152, 11.697], [4.232, 1.807, 11.823], [7.565, 9.588, 8.862], [6.233, 4.165, 5.432], [0.296, 7.383, 12.068], [6.339, 5.727, 5.762], [6.504, 0.295, 8.637], [4.949, 0.524, 9.163], [0.956, 8.775, 11.589], [2.498, 0.951, 5.747], [7.126, 8.416, 7.843], [6.422, 2.822, 6.299], [9.533, 4.225, 5.537], [9.412, 5.168, 11.728], [5.649, 7.127, 9.633], [5.164, 2.245, 13.084], [4.349, 9.701, 9.896], [5.906, 7.376, 8.074], [8.424, 2.897, 16.156], [8.606, 2.386, 19.429], [-0.196, 3.845, 19.812], [8.586, 6.711, 23.036], [5.028, 7.711, 19.348], [1.583, 7.965, 21.452], [3.426, 3.864, 19.897], [1.586, -0.01, 21.647], [3.335, 9.377, 21.936], [5.085, 7.965, 21.454], [1.868, 2.937, 15.995], [-0.161, 5.561, 23.46], [3.335, 2.754, 23.407], [8.586, 5.238, 21.65], [10.336, 8.001, 23.409], [5.084, 2.714, 21.451], [6.832, 2.753, 23.406], [6.835, 8.003, 23.412], [3.337, 0.314, 23.46], [2.671, 7.423, 15.108], [1.481, 6.118, 17.914], [8.759, 1.226, 17.589], [3.336, 4.126, 21.936], [10.336, 9.376, 21.938], [3.34, 6.592, 19.561], [8.379, 3.743, 18.025], [10.336, 2.752, 23.405], [6.835, 0.314, 23.465], [1.586, 2.716, 21.451], [5.019, 1.076, 17.732], [6.655, 2.124, 15.317], [3.336, 5.563, 23.463], [6.736, 6.608, 19.363], [8.585, 7.965, 21.454], [5.088, -0.01, 21.646], [-0.101, -0.088, 17.97], [8.761, 3.403, 14.216], [5.084, 5.24, 21.647], [3.238, 9.165, 19.759], [6.835, 9.376, 21.94], [3.064, 1.414, 19.454], [1.587, 6.71, 23.034], [5.079, 2.493, 19.343], [0.392, 9.345, 15.498], [6.809, -0.243, 18.094], [8.585, -0.011, 21.651], [5.058, 9.102, 17.973], [5.086, 1.461, 23.034], [6.855, 9.076, 19.809], [8.585, 1.461, 23.036], [5.085, 6.711, 23.036], [6.834, 5.564, 23.46], [6.683, 10.087, 16.1], [3.348, -0.088, 18.049], [8.634, 9.162, 17.889], [10.336, 0.313, 23.461], [1.587, 1.462, 23.034], [10.29, 6.628, 19.68], [-0.003, 9.202, 19.67], [1.538, 7.633, 19.358], [6.834, 4.127, 21.936], [1.694, 8.877, 17.631], [10.337, 4.126, 21.935], [5.953, 7.507, 15.043], [8.419, 8.877, 14.113], [8.662, 6.231, 17.79], [8.576, 7.678, 19.278], [1.588, 5.24, 21.644], [10.283, 5.032, 18.121], [3.332, 8.004, 23.406], [8.585, 2.715, 21.452], [3.276, 5.018, 18.182], [3.754, 0.29, 12.181], [4.877, 6.312, 17.462], [1.746, 3.471, 18.138], [6.398, 3.74, 13.93], [6.774, 3.838, 19.822], [6.881, 1.309, 19.466], [5.065, 0.913, 15.139], [3.437, 9.947, 15.962], [2.975, 4.692, 16.169], [2.074, 8.853, 15.827], [0.081, 1.384, 19.46], [2.907, 2.76, 11.726], [9.862, 9.847, 14.13], [6.756, 5.091, 17.951], [10.326, 3.751, 16.483], [1.498, 0.958, 17.214], [1.577, 2.434, 19.582], [0.931, 2.786, 14.221], [4.356, 6.307, 15.39], [7.114, 4.507, 15.976], [3.479, 2.055, 15.372], [5.057, 3.832, 17.913], [6.735, 9.006, 14.695], [9.519, 1.021, 14.617]]}, "run_times": ["melt and quench of 2 cells with the learned potential PET-MAD, 64 runs (168 atoms): 2,109 to 6,136 s each on 4 vCPUs (AMD EPYC, Intel Xeon).", "r²SCAN relaxation, 128 runs (168 atoms): 109 to 1,569 s each on 16 vCPUs (AMD EPYC, Intel Xeon).", "HSE06 single point, 4 runs (168 atoms): 424 to 1,477 s each on 16 vCPUs (AMD EPYC, Intel Xeon)."]}